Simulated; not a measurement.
{"formula": "TiNiCu", "space_group": "I4mm", "property": "Bader charges", "method": {"name": "r²SCAN, with Bader's analysis of the density", "program": "our DFT code", "known_error": "In our tests on over 100 crystals, our DFT code's and VASP's mean charges of an element differed by 0.01 e in the median, and by about 0.3 e at most, in perchlorates, where our DFT code's match a calculation with all the electrons."}, "notes": ["A Bader charge is not an oxidation state: in a salt it's usually smaller, and in an alloy it also counts how the atoms share the space.", "Our own script averages the atoms' charges, and gives any maximum of the density on a bond between two like atoms of a non-metal or metalloid to those atoms.", "Electrons between the atoms, as in an electride, count as an atom's unless the density has a maximum there."], "values": {"mean_charges_e": {"Ti": 1.41, "Ni": -0.81, "Cu": -0.6}, "mean_basin_volumes_Å3": {"Ti": 9.6, "Ni": 14.4, "Cu": 13.9}}, "structure": {"cell": {"a": 3.102, "c": 7.871}, "sites": [["Ti", "2a", 0, 0, 0], ["Ni", "2a", 0, 0, 0.3427], ["Cu", "2a", 0, 0, 0.6754]], "relaxed_in": "r²SCAN", "starting_structure": "a calculated one from the Materials Project"}, "ground_state": {"method": "r²SCAN", "program": "our DFT code", "energy_above_hull_meV_per_atom": 0, "magnetic_order": "none"}, "run_times": {"this_property": ["Our DFT code, r²SCAN single point with Bader charges (3 atoms, 5,400 k-points): 25 s on 4 vCPUs (AMD EPYC)."]}}